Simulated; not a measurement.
{"formula": "Sc5RuGa4", "space_group": "P4/mmm", "property": "surface energy and work function", "of": {"face": "(0 0 1)", "terminations": ["Sc, with Ru at 1.50 Å beneath it as cut", "Ga, with Sc at 1.73 Å, Ga at 3.46 Å, Sc at 5.19 Å, Ga at 6.93 Å and Sc at 8.65 Å beneath it as cut"]}, "method": {"name": "r²SCAN on a slab", "program": "dft", "known_error": "In our r²SCAN tests, work functions were 0.2 eV too low on average and up to 0.7 (37 faces of 16 crystals), and five elements' mean surface energies within 21% of measurement; compounds' are untested."}, "notes": ["The surface stress is rough: in our test on one face of a metal, it went from 0.8 to 1.9 N/m with the mesh and the thickness.", "The cut breaks 36.9 Sc–Ga (2.87 Å), 9.2 Ru–Ga (3.18 Å) and 9.2 Sc–Sc (3.41 Å) bonds per nm², for the two new faces together.", "The slab's two sides differ, so its energy and stress are their means, and any pair of numbers is in the order of the terminations.", "The slab is bare and stoichiometric. A learned potential (PET-OMat) chose its cut and starting positions, from which r²SCAN relaxed it, with its middle held. A reconstruction may have been missed, and no other thickness was tried."], "structure": {"cell": {"a": 3.294, "c": 16.748}, "sites": [["Sc", "1a", 0, 0, 0], ["Sc", "2g", 0, 0, 0.2065], ["Sc", "2g", 0, 0, 0.4102], ["Ru", "1d", 0.5, 0.5, 0.5], ["Ga", "2h", 0.5, 0.5, 0.1036], ["Ga", "2h", 0.5, 0.5, 0.31]], "relaxed_in": "r²SCAN", "starting_structure": "a calculated one from the Alexandria database", "slab": {"atoms": 10, "thickness_A": 16.7, "surface_cell": {"a": 3.29, "b": 3.29, "gamma": 90.0}}}, "values": {"mean_surface_energy_J_per_m2": 1.36, "work_function_eV": [3.02, 4.07], "mean_tensile_surface_stress_averaged_over_directions_N_per_m": 1.3, "outer_atoms_move_out_from_slab_middle_A": [{"Sc": -0.01}, {"Ga": -0.21}]}, "ground_state": {"method": "r²SCAN", "program": "dft", "energy_above_hull_meV_per_atom": 20, "magnetic_order": "none"}, "run_times": {"this_property": ["The learned potential PET-OMat, first guess at the structure, which DFT may not use (10 atoms): 7 s on 4 vCPUs (AMD EPYC).", "The learned potential PET-OMat, screening and relaxations of candidate slabs, 3 runs (at most 112 atoms): from 26 s (1 face) to 2.8 min (15 faces) on 16 vCPUs, summing to 4.2 min.", "r²SCAN relaxation in a fixed cell, 3 runs (cell with vacuum): from 16 s (10 atoms, 121 k-points, 4 steps) to 3.2 min (40 atoms, 33 k-points, 14 steps) on 16 vCPUs (Intel Xeon), summing to 6.2 min.", "r²SCAN single point (10 atoms, 289 k-points, cell with vacuum): 58 s on 4 vCPUs (Intel Xeon).", "r²SCAN single point, 5 runs: from 17 s (10 atoms, 1,156 k-points) to 2.0 min (40 atoms, 68 k-points, cell with vacuum) on 16 vCPUs (Intel Xeon), summing to 4.9 min.", "Together these used 4.2 vCPU-hours.", "These runs were for 3 cuts of its faces together."]}}